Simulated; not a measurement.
{"formula": "PdSnTe3", "space_group": "P2_1/m", "property": "relaxed structure and formation energy", "method": {"name": "r²SCAN+rVV10", "program": "dft"}, "notes": ["The values with spin–orbit coupling rest on a further run, with no atom moved. All the others leave it out.", "The hull is built from a list of measured and predicted phases of these elements, in the same method. Most of those were relaxed by a learned potential and then loosely by DFT, which in a few left the potential's cell as it was.", "In our tests the cohesive energies of 22 transition metals missed by 0.4 eV per atom on average, and a compound carries its elements' errors in proportion.", "The states at the Fermi level are averaged over about 0.1 eV.", "A label such as Te1 counts that element's sites, in the structure's order.", "The formation energy is relative to fcc Pd (ferromagnetic in r²SCAN+rVV10, unlike the real metal; the moments lower that metal by about 10 meV per Pd atom), grey Sn and trigonal Te.", "Our list of phases has no other structure of this formula, so none was compared."], "values": {"formation_energy_eV_per_atom": -0.252, "energy_above_hull_meV_per_atom": 71, "cohesive_energy_eV_per_atom": 3.34, "band_gap_eV": 0.0, "states_at_fermi_level_per_eV_per_atom": 0.36, "unenhanced_sommerfeld_coefficient_mJ_per_K2_per_mol_of_atoms": 0.84, "density_g_per_cm3": 6.94, "volume_Å3_per_atom": 29.09, "magnetic_order": "none", "formation_energy_with_spin_orbit_eV_per_atom": -0.245, "band_gap_with_spin_orbit_eV": 0.0, "states_at_fermi_level_with_spin_orbit_per_eV_per_atom": 0.39, "dimensions_of_bonding": 3, "is_polar": false, "nearest_neighbours_Å": {"Pd–Te": 2.7, "Sn–Te": 2.93}, "neighbours": {"Pd": "6 Te (3 at 2.70, 2 at 2.72 and 1 at 2.73 Å) [PdTe₆ octahedron, angles 83 to 98°]", "Sn": "6 Te at 2.93 to 3.43 Å [SnTe₆ octahedron, uneven bonds, angles 73 to 110°; 1 more Te at 4.07 Å]", "Te1": "3 Pd (2 at 2.72 and 1 at 2.73 Å) and 2 Sn at 3.43 Å", "Te2": "3 Sn (2 at 2.93 and 1 at 2.99 Å)", "Te3": "3 Pd at 2.70 Å and 1 Sn at 3.23 Å"}, "shortest_distances_of_other_pairs_Å": {"Pd–Sn": 3.88, "Sn–Sn": 3.98, "Pd–Pd": 4.0}, "lowest_mixture_of_other_formulas": [{"formula": "PdTe2", "space_group": "P-3m1", "share_of_atoms": 0.6, "formation_energy_eV_per_atom": -0.349, "structure_is_from": "the Materials Project"}, {"formula": "SnTe", "space_group": "Fm-3m", "share_of_atoms": 0.4, "formation_energy_eV_per_atom": -0.283, "structure_is_from": "the Materials Project"}], "energy_above_that_mixture_meV_per_atom": 71}, "structure": {"cell": {"a": 6.916, "b": 4.072, "c": 10.466, "beta": 99.26}, "sites": [["Pd", "2e", 0.2475, 0.25, 0.496], ["Sn", "2e", 0.3133, 0.25, 0.8708], ["Te", "2e", 0.5589, 0.25, 0.3657], ["Te", "2e", 0.7506, 0.25, 0.939], ["Te", "2e", 0.95, 0.25, 0.6347]], "relaxed_in": "r²SCAN+rVV10", "before_relaxation": {"source": "a calculated one from the Alexandria database", "space_group": "P2_1/m", "cell": {"a": 7.003, "b": 4.149, "c": 10.501, "beta": 98.68}, "sites": [["Pd", "2e", 0.2482, 0.25, 0.4958], ["Sn", "2e", 0.3081, 0.25, 0.8748], ["Te", "2e", 0.5622, 0.25, 0.3679], ["Te", "2e", 0.7452, 0.25, 0.931], ["Te", "2e", 0.9466, 0.25, 0.6319]]}}, "notes_on_the_results": {"notes": ["DFT reaches this structure both by itself and after a learned potential has taken the relaxation's first steps. No distortion of lower symmetry was looked for, except any that an order of spins or orbitals brings, so the crystal may be unstable against one.", "Through its 6 Te, Pd shares a face with 1 Sn, edges with 6 Pd, and corners with 6 Sn. Through its 6 Te, Sn shares a face with 1 Pd, edges with 4 Sn, and corners with 6 Pd.", "No lower state came from starting with parallel or opposed spins."], "on_the_method": {"known_error": "On compounds with a large volume per atom in our tests, it missed measured formation enthalpies by 0.06 eV per atom and volumes by 1.7% on average. Its competing phases and elements may have used any of our builds. Put on one zero, their energies agreed within 0.13 meV per atom in nine of ten, but about one magnetic run in fifty ended in another state."}}, "run_times": {"relaxation_and_ground_state": ["The learned potential PET-MAD, first guess at the structure, which DFT may not use (10 atoms): 13 s on 4 vCPUs (AMD EPYC).", "r²SCAN+rVV10 single point, 5 runs (10 atoms): from 18 s to 32 s (both of those: 120 k-points, light settings) on 4 vCPUs (Intel Xeon), summing to 1.9 min.", "r²SCAN+rVV10 single point, 9 runs (light settings): from 9 s (10 atoms, 144 k-points) to 30 s (20 atoms, 60 k-points, spin-polarised) on 16 vCPUs (Intel Xeon), summing to 2.8 min.", "r²SCAN+rVV10 relaxation, 4 runs (10 atoms): from 11 s (48 k-points, 4 steps) to 39 s (288 k-points, 5 steps) on 16 vCPUs (Intel Xeon), summing to 91 s.", "r²SCAN+rVV10 single point with band energies (10 atoms, 150 k-points, bands at 226 k-points): 22 s on 16 vCPUs (Intel Xeon).", "r²SCAN+rVV10 single point with density of states (10 atoms, 72 k-points, 576-point k-mesh for the density of states): 17 s on 16 vCPUs (Intel Xeon).", "r²SCAN+rVV10+SOC single point with density of states (10 atoms, 72 k-points, 576-point k-mesh for the density of states): 74 s on 16 vCPUs (Intel Xeon).", "Together these used 1.8 vCPU-hours."]}}